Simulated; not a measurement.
{"formula": "Cu2CoCl5", "space_group": "Cm", "property": "plasma frequency and Fermi velocity", "method": {"name": "r²SCAN+U+rVV10 (U = 2.3 eV on Co)", "program": "The DFT code and BoltzTraP2 26.3.1", "known_error": "In our tests on 28 metals, its plasma frequencies missed the measured ones by 13% in the median and were mostly too high, most of all in the magnets Fe and FeSn, at 1.7 and 2.6 times the measured."}, "notes": ["The sums over the Fermi surface are at 300 K, without spin–orbit coupling. The plasma frequency is Drude's, unscreened. All electrons are taken to have one mean free path λ, which isn't calculated. Correlations that make electrons heavier are left out.", "These figures depend on the U, and this method can leave a real Mott insulator metallic.", "These are the figures of the magnetic order that is given, and can change much with that order.", "The remaining notes are on the crystal's structure and ground state.", "r²SCAN binds monovalent Cu in halides too weakly against divalent Cu and the metal, by 0.3 to 0.5 eV for each Cu atom in our tests against measurement. So it makes the real CuCl, CuBr and CuI unstable, and halides with less Cu too stable.", "r²SCAN+U+rVV10 can choose the wrong magnetic order, or give one to a crystal that really has none."], "caution": "Some of these results are doubtful; see the notes after them.", "structure": {"cell": {"a": 9.731, "b": 7.701, "c": 5.673, "beta": 125.51}, "sites": [["Cu", "4b", 0, 0.227, 0], ["Co", "2a", 0.1977, 0, 0.5832], ["Cl", "2a", 0.1832, 0, 0.9763], ["Cl", "2a", 0.5164, 0, 0.8671], ["Cl", "2a", 0.9172, 0, 0.1637], ["Cl", "4b", 0.2321, 0.2879, 0.5136]], "relaxed_in": "r²SCAN+U+rVV10 (U = 2.3 eV on Co)", "starting_structure": "a calculated one from the Alexandria database"}, "values": {"plasma_frequency_eV": 0.44, "rms_fermi_velocity_1e5_m_per_s": 2.71, "resistivity_times_mean_free_path_1e-16_ohm_m2": 737, "lowest_plasma_frequency_eV": 0.05, "highest_plasma_frequency_eV": 0.69, "resistivity_times_mean_free_path_along_best_axis_1e-16_ohm_m2": 325, "resistivity_times_mean_free_path_along_worst_axis_1e-16_ohm_m2": null}, "ground_state": {"method": "r²SCAN+U+rVV10", "program": "dft", "energy_above_hull_meV_per_atom": 97, "magnetic_order": "antiferromagnetic", "kind_of_order_is_decided_in_this_method": false}, "notes_on_the_results": {"notes": ["The plasma frequency is 0.69 eV at 19° from the normal to the ab plane, 0.31 along b and 0.05 at 19° from a, with a root mean square of 0.44. On their own k-mesh, these sums have 0.022 states per eV and atom at the Fermi level.", "The resistivity times λ is 325 × 10⁻¹⁶ Ω m² at 19° from the normal to the ab plane, 1000 along b and 40000 at 19° from a, with a harmonic mean of 737. A product of over 999 isn't given as a value, since it is only rough, and the k-mesh's noise can make it far too low.", "These figures aren't quite converged: between the two densest k-meshes that were used, the lowest, the middle and the highest plasma frequency differ by 0.00, 0.02 and 0.04 eV, and their root mean square by 5%.", "A plasma frequency under 0.2 eV may be mostly the k-mesh's noise.", "A check of the slopes at some points suggests that the interpolation makes the plasma frequency about 6% too low.", "In this method it has few carriers, whose number rests on a slight overlap of the bands, so these figures are only rough.", "The remaining notes are on the crystal's structure and ground state.", "The crystal's relaxation moved far from the starting structure.", "The crystal's strongest bonds, judged by their lengths, formed layers before its relaxation, and now form a three-dimensional network.", "The magnetic order is undecided, since the lowest states are too close to rank with confidence.", "The crystal comes out as a metal with its U, which suits insulators: a U favours moments, and an order of charges or orbitals that would open a gap can be missed."]}, "run_times": {"this_property": ["r²SCAN+U+rVV10 single point with band energies, 41 runs (16 atoms, 300 k-points, spin-polarised): from 52 s (bands at 160 k-points) to 6.6 min (bands at 455 k-points) on 16 vCPUs, summing to 3.0 h.", "BoltzTraP2, band interpolation and Boltzmann transport, 4 runs (16 atoms, 6 bands): from 3 s (60 irreducible k-points) to 11 s (1,214 irreducible k-points) on 4 vCPUs (Intel Xeon), summing to 22 s.", "BoltzTraP2, band interpolation and Boltzmann transport, 2 runs (16 atoms, 6 bands): 39 s (3,524 irreducible k-points) and 4.9 min (10,010 irreducible k-points) on 32 vCPUs.", "Together these used 51 vCPU-hours."]}}